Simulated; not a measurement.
{"formula": "Sc3In", "space_group": "Pmmn", "property": "plasma frequency and Fermi velocity", "method": {"name": "r²SCAN", "program": "The DFT code and BoltzTraP2 26.3.1", "known_error": "In our tests on 28 metals, its plasma frequencies missed the measured ones by 13% in the median and were mostly too high, most of all in the magnets Fe and FeSn, at 1.7 and 2.6 times the measured."}, "notes": ["BoltzTraP2 interpolated the bands from 495 irreducible k-points. The sums over the Fermi surface are at 300 K, without spin–orbit coupling. The plasma frequency is Drude's, unscreened. All electrons are taken to have one mean free path λ, which isn't calculated. Correlations that make electrons heavier are left out.", "These are the figures of the magnetic order that is given, and can change much with that order.", "The remaining notes are on the crystal's structure and ground state.", "r²SCAN can give a metal moments that are too large, or that the real one lacks, and can choose the wrong order."], "structure": {"origin_choice": 2, "cell": {"a": 5.174, "b": 6.292, "c": 5.7}, "sites": [["Sc", "2a", 0.25, 0.25, 0.139], ["Sc", "4e", 0.25, 0.0029, 0.6586], ["In", "2b", 0.25, 0.75, 0.1676]], "relaxed_in": "r²SCAN", "starting_structure": "a calculated one from the Open Quantum Materials Database"}, "values": {"plasma_frequency_eV": 2.12, "rms_fermi_velocity_1e5_m_per_s": 2.5, "resistivity_times_mean_free_path_1e-16_ohm_m2": 29.6, "lowest_plasma_frequency_eV": 1.87, "highest_plasma_frequency_eV": 2.43, "resistivity_times_mean_free_path_along_best_axis_1e-16_ohm_m2": 22.7, "resistivity_times_mean_free_path_along_worst_axis_1e-16_ohm_m2": 39.7, "spin_polarisation_of_current_percent": 14}, "ground_state": {"method": "r²SCAN", "program": "dft", "energy_above_hull_meV_per_atom": 36, "magnetic_order": "ferromagnetic"}, "notes_on_the_results": {"notes": ["The plasma frequency is 2.43 eV along a, 2.02 along c and 1.87 along b, with a root mean square of 2.12.", "The resistivity times λ is 22.7 × 10⁻¹⁶ Ω m² along a, 31.0 along c and 39.7 along b, with a harmonic mean of 29.6.", "The mean plasma frequency is 1.60 eV for the majority spin and 1.39 eV for the minority spin, which add in squares. In these sums the two spins have 0.40 and 0.24 states per eV and atom, with root-mean-square velocities of 2.40 and 2.64 × 10⁵ m/s. With one relaxation time, the current's spin polarisation is 14%, in favour of the majority spin.", "The remaining notes are on the crystal's structure and ground state.", "The crystal lies 36 meV per atom above another structure of this formula, a measured one (COD 2310365) in space group P6_3/mmc."]}, "run_times": {"this_property": ["r²SCAN single point with band energies, 5 runs (8 atoms, 504 k-points, spin-polarised): from 16 s (bands at 84 k-points) to 23 s (bands at 320 k-points) on 16 vCPUs (AMD EPYC), summing to 1.7 min.", "BoltzTraP2, band interpolation and Boltzmann transport, 3 runs (8 atoms, 12 bands): from 5 s (495 irreducible k-points) to 7 s (200 irreducible k-points) on 4 vCPUs (Intel Xeon), summing to 18 s.", "Together these used 28 vCPU-minutes."]}}